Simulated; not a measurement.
{"step": "SiH3CH3* → SiH2CH3* + H*", "covered_by": "CO*, 6 in the cell, or 6.2 a nm²", "face": "CsCl-type RuSi(110)", "about": "Part of a network of reactions for the thermal atomic layer deposition of RuSi on itself. The slab was cut from the crystal at rev-vdW-DF2's lattice (a = 2.931 Å), and is 6.3 Å thick, with its lowest 50% of atoms held and Ru and Si outermost. In rev-vdW-DF2 it had the lowest surface energy of 8 endings of 5 low-index faces that aren't polar, each in its smallest cell, at chemical potentials midway between those of the film's equilibria with its two neighbouring solids. In rev-vdW-DF2's tests of this slab with Cl, CO and an adatom, a finer k-mesh than the energies' moved an energy of adsorption by up to 0.03 eV (1.5%), a wider cell (where the site was the same) by 0.02 eV (1.1%), and more held layers by 0.04 eV (2.2%), where the percentages are of those energies' mean size. The film is taken to be this form of the crystal, though it may grow in another, or be amorphous.", "method": "Plane-wave PAW DFT in our DFT code. rev-vdW-DF2 made the structures and vibrations, from starts that learned potentials proposed, and r²SCAN+rVV10, optB88-vdW and RPBE are single points on those structures. optB88-vdW is close kin to rev-vdW-DF2, so their agreement shows little. RPBE has no dispersion, so it binds large fragments too weakly, to the slab and to each other. A star marks what is adsorbed. Energies are electronic, with no zero-point energy unless they say so. PET-MAD ran with D3 dispersion. The slab is Ru32Si32, with its lowest 32 atoms held, in a cell of 0.97 nm² by 22.5 Å, with a dipole correction. Its k-mesh is 2×2 shifted for structures and 3×3 for energies, which are extrapolated from a Gaussian smearing of 0.2 eV. Each energy had a search for lower electronic states. rev-vdW-DF2's also tested for a magnet, and the other methods have spin only where it found one. In a bond or a structure the slab's atoms are marked (s) and the layer's (l), and z is from the slab's highest atom under the layer alone. Atoms count as bonded within 1.22 times the sum of their covalent radii plus 0.1 Å, and hollows of different stacking aren't told apart. Wavenumbers are with the slab held still, so by the reduced mass the stretch of a bond to one of its atoms is too low, by up to about half where that atom is much the lighter. The layer is held still too, so the stretch of a heavy atom's bond to one of its light atoms can be several times too low. The layer's copies are spectators, and whatever the equation names is added to them. Every structure has that same count, which stay whole on the slab but are arranged anew, and its energy is taken against the layer alone, as its own search arranged it, which needn't be the lowest way. What is added can squeeze the spectators into the rest of a small cell, which can cost more than on a wide face at this coverage. Only a metal atom that is added, bare or in a complex, may bond to spectators, and not if one of its ligands is their like. Any other bond to one counts as another species, and so as another step. Whether such a layer would form, or last at a process's temperature, isn't tested here. Each reactant and product is at its lowest found, in a cell of its own with the whole layer. But SiH3CH3* was sought by landing the free molecule, so a lower form may lie behind a barrier. A path may pass through such a form, and the values still count from the given one.", "the_layer_alone_in_rev-vdW-DF2": {"copies_by_their_bonds": {"C to 1 Ru": 6}}, "search": "The learned potential PET-MAD began 18 scans and 40 guesses with the bonds half made, tried tops in 32 further arrangements of the spectators, and refined the lowest. DFT tried 2 of its lowest paths, and a lower one may exist. Moves between sites, of the spectators too, are taken to be faster than the step.", "known_errors": ["Against 15 barriers of small molecules on Ru, Rh, Ir and NiAl, derived from measurements (three are those of functionals that match molecular beams, one of them RPBE), the mean absolute error was 0.41 eV (46% of the mean size) in rev-vdW-DF2, 0.50 (55%) in r²SCAN+rVV10, 0.35 (39%) in optB88-vdW and 0.16 (18%) in RPBE. On average rev-vdW-DF2 put the 7 from the gas 0.56 eV (77%) too low, the 5 splittings on the surface 0.29 eV (31%) too low and the 3 recombinations 0.28 eV (22%) too high. In rev-vdW-DF2, 29 differences between them of over 0.2 eV (0.87 on average) were 58% off, and 86% had the right sign. So rev-vdW-DF2 missed our pass mark (0.2 eV and 25%, with differences under 50% off and 85% right in sign). RPBE met it. Trends between faces are barely tested. No measured case had a halogen, a precursor or a large ligand, or was on Mo or a silicide.", "That check is of clean faces. Among spectators only two values were checked, water's binding among O on Ru and CO's barrier to burning among O on Rh (with 0.44 of a layer, against the measured 0.5), and the mean absolute error was 0.18 eV (20% of the mean size) in rev-vdW-DF2, 0.33 (37%) in r²SCAN+rVV10, 0.18 (21%) in optB88-vdW and 0.27 (30%) in RPBE. These are too few for a pass.", "A lower arrangement may exist. A fragment that is no step's reactant has seldom had such a start.", "Of 161 random states and tops on covered faces, a search twice as long from another seed found one lower by over 0.1 eV for 29 (18%), by 1.12 eV at most, and only a higher one for 25. It found one for 1 of the 2 that had none.", "In 14 random cases with no spin in the narrower cells, VASP's r²SCAN+rVV10 gave the saddles' heights over their two ends within 0.008 eV of this program's on average (1.0% of their mean size), and 0.04 eV at worst."], "outcome": "The top is a saddle that was converged on DFT's forces, with a negative curvature along its mode. DFT relaxations from its two sides gave the structures before and after it. Those could stop at 0.05 eV/Å, so either may be a shelf and no true minimum.", "top_above_the_reactants_eV": {"covered": {"rev-vdW-DF2": 0.66, "r²SCAN+rVV10": 0.7, "optB88-vdW": 0.66, "RPBE": 0.67, "range": "0.04 eV, 6% of their mean size (0.04 eV without RPBE)"}, "clean": {"rev-vdW-DF2": 0.36, "r²SCAN+rVV10": 0.45, "optB88-vdW": 0.36, "RPBE": 0.4}}, "top_above_the_free_molecule_eV": {"covered": {"rev-vdW-DF2": -0.42, "r²SCAN+rVV10": -0.59, "optB88-vdW": -0.27, "RPBE": 0.76, "range": "1.35 eV, 265% of their mean size (0.32 eV without RPBE)", "signs": "differ, but only by RPBE's"}, "clean": {"rev-vdW-DF2": -1.29, "r²SCAN+rVV10": -1.41, "optB88-vdW": -1.11, "RPBE": -0.48}}, "top_above_the_products_eV": {"covered": {"rev-vdW-DF2": 0.93, "r²SCAN+rVV10": 1.06, "optB88-vdW": 0.93, "RPBE": 0.9, "range": "0.16 eV, 17% of their mean size (0.13 eV without RPBE)"}, "clean": {"rev-vdW-DF2": 0.34, "r²SCAN+rVV10": 0.38, "optB88-vdW": 0.37, "RPBE": 0.36}}, "reaction_energy_eV": {"covered": {"rev-vdW-DF2": -0.27, "r²SCAN+rVV10": -0.36, "optB88-vdW": -0.27, "RPBE": -0.23, "range": "0.13 eV, 46% of their mean size (0.09 eV without RPBE)", "signs": "agree"}, "clean": {"rev-vdW-DF2": 0.02, "r²SCAN+rVV10": 0.06, "optB88-vdW": -0.01, "RPBE": 0.04}}, "rise_of_the_top_from_the_clean_face_eV": {"rev-vdW-DF2": 0.87, "r²SCAN+rVV10": 0.82, "optB88-vdW": 0.84, "RPBE": 1.24, "range": "0.42 eV, 45% of their mean size (0.05 eV without RPBE)", "signs": "agree"}, "entrance": "PET-MAD pressed the molecule through the layer onto the slab and lifted it off in several ways, and DFT relaxed only the highest point of the lowest one or two, with the height of its centre held and springs that keep its bonds from stretching far, which can raise it. A point whose layer then moved by over 0.8 Å is passed over, so the easiest way in may be lower. It lay 4.8 Å from the slab, and at -0.20 eV against the free molecule in rev-vdW-DF2. So no clear barrier over the gas was seen, but the potential may hide one further in.", "rates": {"about": "By transition-state theory, at kT/h over the highest in free energy of the top and the two sides, with no tunnelling, diffusion or count of equivalent paths. Where two fragments meet, a constant is per site, and is to be multiplied by both coverages. The adsorbate's atoms vibrate harmonically on a rigid slab, with imaginary modes and those under 50 cm⁻¹ raised to that, which understates the entropy of what is loosely bound. They leave out the layer's own vibrations and the entropy of its arrangements.", "°C": [200, 300, 400], "forward": {"rev-vdW-DF2_zero_point_change_to_the_top_eV": -0.05, "rev-vdW-DF2_prefactor_over_the_top_at_300_°C_per_s": "8.2e+12", "log10_rate_constant_per_s": {"rev-vdW-DF2": [6.4, 7.6, 8.4], "r²SCAN+rVV10": [5.9, 7.1, 8.0], "optB88-vdW": [6.4, 7.6, 8.4], "RPBE": [6.2, 7.4, 8.3], "range": [0.5, 0.5, 0.4], "range_without_RPBE": [0.5, 0.5, 0.4]}}, "backward": {"rev-vdW-DF2_zero_point_change_to_the_top_eV": -0.02, "rev-vdW-DF2_prefactor_over_the_top_at_300_°C_per_s": "5.4e+12", "log10_rate_constant_per_s": {"rev-vdW-DF2": [3.0, 4.7, 5.9], "r²SCAN+rVV10": [1.6, 3.5, 4.9], "optB88-vdW": [3.0, 4.7, 5.9], "RPBE": [3.3, 5.0, 6.1], "range": [1.7, 1.5, 1.2], "range_without_RPBE": [1.4, 1.2, 1.0]}}, "from_the_gas": {"about": "Of an ideal gas that is trapped at every collision, and then either leaves or takes this step, on 15 sites a nm². It assumes a free way to where the path begins, which may be a ready hole in the layer, so the real chance may be orders of magnitude lower.", "collisions_per_site_and_s_at_10_Pa": [12000.0, 11000.0, 10000.0], "log10_chance_per_collision_if_the_way_in_is_free": {"rev-vdW-DF2": [-0.1, -0.3, -0.6], "r²SCAN+rVV10": [0.0, 0.0, -0.1], "optB88-vdW": [-1.0, -1.4, -1.7], "RPBE": [-11.9, -10.4, -9.4], "range": [11.9, 10.4, 9.3], "range_without_RPBE": [1.0, 1.4, 1.6]}}}, "in_rev-vdW-DF2": {"apart": {"SiH3CH3*": "Si to 2 Ru and 1 Si; H to 1 Ru (×2)", "SiH2CH3*": "Si to 2 Ru and 1 Si; H to 1 Ru", "H*": "H to 1 Ru"}, "along_the_path": {"before": {"eV_against_the_top_on_the_structures_mesh": -0.64, "parting_Si5–H6_Å": 1.75, "bonded": "Si to 2 Ru and 1 Si; H to 1 Ru (×2)"}, "top": {"eV_against_the_top_on_the_structures_mesh": 0.0, "parting_Si5–H6_Å": 3.36, "bonded": "Si to 2 Ru and 1 Si; H to 1 Ru and 1 Si; H to 1 Ru"}, "after": {"eV_against_the_top_on_the_structures_mesh": -0.22, "parting_Si5–H6_Å": 4.62, "bonded": "Si to 2 Ru and 1 Si; H to 1 Ru (×2)"}}, "at_the_top": {"bonds_to_the_slab_Å": {"Si5–Ru(s)": [2.43, 2.67], "Si5–Si(s)": [2.82], "H6–Si(s)": [1.71], "H6–Ru(s)": [1.74], "H8–Ru(s)": [1.79]}, "own_bonds_Å": {"C1–H2": 1.1, "C1–H3": 1.1, "C1–H4": 1.1, "C1–Si5": 1.88, "Si5–H7": 1.5, "Si5–H8": 1.66}, "bader_charge_e": -0.21, "bader_charges_e": {"C1": -0.7, "H2": 0.03, "H3": 0.04, "H4": 0.02, "Si5": 1.93, "H6": -0.38, "H7": -0.65, "H8": -0.51}, "work_function_eV": {"the_layer_alone": 5.67, "with_it": 5.21}, "wavenumbers_cm-1": "406i 87 104 133 162 199 271 427 658 669 693 742 890 1080 1228 1329 1393 1398 1410 1415 2089 2945 3014 3050", "to_the_nearest_spectators_Å": ["H6–C(l) 2.21", "H4–O(l) 2.75", "H8–C(l) 2.81"], "structure_Å": "C1 0.00 0.00 3.32; H2 -0.76 -0.69 3.74; H3 0.34 0.66 4.13; H4 0.85 -0.60 2.97; Si5 -0.80 1.01 1.95; H6 -1.53 -2.13 0.99; H7 -1.81 1.90 2.62; H8 0.33 2.19 1.67; Si(s) -2.25 2.19 -0.16; Ru(s) -1.33 -0.05 -0.18; Ru(s) 0.44 2.17 -0.11; Si(s) -0.38 -2.59 -0.19; Ru(s) -2.97 -2.56 0.12; C(l) -3.53 -2.30 1.91; O(l) 3.56 -0.14 3.02; C(l) 2.03 4.42 1.89"}}, "doubts": ["Some of these results are doubtful; see the notes after them."], "notes_on_the_results": {"doubts": ["On PET-MAD 7 of 56 starts of SiH3CH3* broke up, so it may split where it reaches the slab, as most of those starts put it in a ready hole in the layer. Its state is only the lowest that stayed whole.", "On PET-MAD 20 of 40 starts of SiH3CH3* on the clean face broke up, so it may split as it lands. Its state is only the lowest that stayed whole."]}, "run_times": ["a search for a fragment's layers with the learned potential PET-MAD (92 atoms): 1,372 s on 16 vCPUs (AMD EPYC).", "anneals by molecular dynamics, and relaxations with a learned potential, and not DFT (76 atoms): 104 s on one shared H100.", "relaxations with a learned potential, and not DFT (76 atoms): 1 s on one shared H100.", "rev-vdW-DF2 relaxation of a slab in our DFT code, 5 runs (76 atoms): 76 to 128 s each on 16 vCPUs (AMD EPYC, Intel Xeon).", "rev-vdW-DF2 single point on a slab in our DFT code, with a search for lower electronic states, 3 runs (76 to 84 atoms): 23 to 244 s each on 16 vCPUs (AMD EPYC).", "a search for a fragment's poses with the learned potential PET-MAD (72 atoms): 350 s on 16 vCPUs (AMD EPYC).", "a search for a step's saddles with the learned potential PET-MAD, 2 runs (72 to 84 atoms): 666 to 1,522 s each on 16 vCPUs (Intel Xeon).", "a search for a fragment's poses among spectators with the learned potential PET-MAD (84 atoms): 474 s on 16 vCPUs (Intel Xeon).", "rev-vdW-DF2 search for a saddle and its ends in our DFT code, with the learned potential PET-MAD choosing the steps (84 atoms): 502 s on 16 vCPUs (Intel Xeon).", "r²SCAN+rVV10 single point on a slab in our DFT code, with a search for lower electronic states, 2 runs (76 to 84 atoms): 113 to 149 s each on 16 vCPUs (AMD EPYC, Intel Xeon).", "optB88-vdW single point on a slab in our DFT code, with a search for lower electronic states, 2 runs (76 to 84 atoms): 26 to 42 s each on 16 vCPUs (AMD EPYC).", "RPBE single point on a slab in our DFT code, with a search for lower electronic states, 2 runs (76 to 84 atoms): 28 to 30 s each on 16 vCPUs (AMD EPYC).", "rev-vdW-DF2 force constants of an adsorbate by finite differences in our DFT code, 2 runs (84 atoms): 209 to 401 s each on 16 vCPUs (AMD EPYC, Intel Xeon)."]}